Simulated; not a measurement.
{"formula": "MgPt7", "space_group": "Fm-3m", "property": "orbital make-up of the electronic states", "method": {"name": "r²SCAN, with Löwdin's projections of the states", "program": "our DFT code", "known_error": "In our tests on 61 crystals, our DFT code and VASP agreed within 0.05 eV on a centre and 1 point on a share nine times in ten, but another choice of orbitals often changes a share by 10 to 60% of itself, and typically moves a centre by 0.1 eV, or by 0.3 for an early metal's d and 0.7 for a metal's p."}, "notes": ["Our DFT code projects the states on free atoms' orbitals, made orthogonal by Löwdin's method, and our own script averages over energy, so counts and shares are approximate.", "A shell's centre is the mean energy of the middle 80% of its filled states, over all its element's atoms, and its marks are the means around their 10% and 90% points. Its count includes its share of the bonds, so a formally empty shell has one too.", "Energies are from the Fermi level, and states are counted down to −12 eV. A shell may have gaps between its marks, so its centre is a mean and needn't be a level. Weight in a distant band can pull a mark far out, and the centre too.", "Densities of states are of both spins, and are converged to about 5%, except beside narrow peaks and in dips. Those at the Fermi level are averaged over about 0.1 eV, so beside a steep edge they take in its tail.", "The rest of the states lies in shells that aren't named, such as most elements' outer s, or in no orbital, as between the atoms. Most metals' empty p shells aren't projected on, so their neighbours' counts and shares take in part of that weight.", "These states are calculated without spin–orbit coupling, which would split Pt 5d."], "values": {"filled_shells": {"Pt 5d": {"electrons_per_atom": 9.0, "centre_eV": -3.46, "lower_mark_eV": -6.1, "upper_mark_eV": -0.9}}, "states_at_the_fermi_level_per_eV_per_atom": 1.14, "mean_states_per_eV_per_atom_in_ranges_from_the_fermi_level": {"−1.5 to 0 eV": 0.99, "−0.3 to 0 eV": 1.12, "0 to 0.3 eV": 0.95, "0 to 1.5 eV": 0.49}, "shares_at_the_fermi_level_percent": {"Pt 5d": 93, "the rest": 7}, "states_at_the_fermi_level_per_eV_per_atom_of_its_element": {"Pt 5d": 1.21}}, "structure": {"cell": {"a": 7.867}, "sites": [["Mg", "4a", 0, 0, 0], ["Pt", "4b", 0.5, 0.5, 0.5], ["Pt", "24d", 0, 0.25, 0.25]], "relaxed_in": "r²SCAN", "starting_structure": "a calculated one from the Materials Project"}, "ground_state": {"method": "r²SCAN", "program": "our DFT code", "energy_above_hull_meV_per_atom": 0, "magnetic_order": "none"}, "notes_on_the_results": {"notes": ["Within 1.5 eV of the Fermi level the density of states, per eV and atom and averaged over about 0.1 eV, is highest (1.23) at −0.05 eV. Within 1.5 eV of the Fermi level it is lowest (0.16) at the upper end of that range."]}, "run_times": {"this_property": ["Our DFT code, r²SCAN single point with density of states (8 atoms, 8×8×8 k-mesh, 15×15×15 k-mesh for the density of states): 25 s on 4 vCPUs (AMD EPYC)."]}}